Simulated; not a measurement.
{"formula": "CaC2O4", "space_group": "Pmna", "property": "point defect", "of": {"defect": "interstitial H"}, "method": {"name": "DD-RSH-CAM supercell at one k-point, with the atoms held where r²SCAN left them after a search in PBEsol, and corrected for its size", "program": "VASP 6.6.1, with our DFT code for the band gap and the permittivities, and pydefect 0.10.1 for the correction"}, "notes": ["Charges from +1 to −1 were calculated, in a supercell of 56 atoms whose images lie 9.6 Å apart. There, at one mean-value k-point, away from Γ, VASP relaxed twelve defect structures with PBEsol, and then, with r²SCAN, the best at each charge that the defect held. A relaxation stops, often at its first step in the second functional, once it is predicted to gain under 4 meV more in the first or 8 meV in the second, and that gain is counted. One that runs out of steps may have up to 50 meV left. The size correction (after Kumagai and Oba) uses a static permittivity of 4.1 to 4.5 by axis.", "Only its likeliest places were calculated, so a lower one may have been missed. Only the nearest neighbours are listed, so longer bonds may be left out.", "The remaining notes are on the crystal's structure and ground state.", "The gap in r²SCAN is typically 20 to 30% too narrow, by our tests."], "caution": "Some of these results are doubtful; see the notes after them.", "structure": {"cell": {"a": 7.375, "b": 6.198, "c": 9.56}, "sites": [["Ca", "4h", 0, 0.0911, 0.1797], ["C", "4e", 0.3943, 0, 0], ["C", "4h", 0, 0.4335, 0.9307], ["O", "4h", 0, 0.2311, 0.9459], ["O", "4h", 0, 0.4667, 0.182], ["O", "8i", 0.1815, 0.0502, 0.3872]], "relaxed_in": "r²SCAN", "starting_structure": "a calculated one from the Materials Project"}, "values": {"host_band_gap_eV": 8.49, "stable_charges": [1, 0, -1], "transition_levels": [{"charges": "+1/0", "above_valence_band_eV": 5.53, "below_conduction_band_eV": 2.96}, {"charges": "0/-1", "above_valence_band_eV": 5.71, "below_conduction_band_eV": 2.78}]}, "ground_state": {"method": "r²SCAN", "program": "our DFT code", "energy_above_hull_meV_per_atom": 70, "magnetic_order": "none"}, "notes_on_the_results": {"notes": ["VASP then ran DD-RSH-CAM on three of the defect's structures and on the perfect cell, with the atoms held. Those are the states that were stable in r²SCAN or might become so, and the hybrid hasn't tested any other charge. The valence-band top is the perfect cell's highest level, moved by r²SCAN's step from its k-point to the true top, and the gap of 8.5 eV is DD-RSH-CAM's by our DFT code. DD-RSH-CAM's share of exact exchange falls from 100% at short range to 45% at long range, which is the inverse of the crystal's electronic permittivity, and is half way between at 0.4 Å.", "As the Fermi level rises through the gap, the defect's charge goes from +1 to 0, then −1. (+1/0) lies 5.53 eV above the valence-band top and 2.96 eV below the conduction-band bottom. (0/−1) lies 5.71 eV above the valence-band top and 2.78 eV below the conduction-band bottom.", "Counting from the valence-band top, the study from r²SCAN's energies, in HSE06's gap of 4.9 eV, has (+1/0) at 3.14 eV; (0/−1) at 3.30 eV. That puts (+1/0) 1.79 eV and (0/−1) 1.63 eV below HSE06's conduction-band bottom.", "At a charge of +1, it has 1 O at 0.98 Å. At a charge of 0, with one unpaired electron and 62% of the atoms' spin on one C and one O, it has 1 O at 0.97 Å. At a charge of −1, it has 1 C at 1.12 Å.", "At a charge of −1, DD-RSH-CAM leaves a force of 1.2 eV/Å, net of any in the perfect cell, on an atom, so that state might gain up to some tenths of an eV by relaxing.", "The charge 0 is stable by only 0.09 eV, which is within this method's error, so it may not be stable at all. In our tests on nine oxides of Zn, Cd or main-group metals, DD-RSH-CAM's gap was always wider than the measured one, by 0.7 eV on average. So this gap may be too wide, and levels may lie nearer one edge or both than is given.", "The remaining notes are on the crystal's structure and ground state.", "The crystal's relaxation began in space group P2/m with 28 atoms in the primitive cell, and ended within 0.03 Å of the higher symmetry of space group Pmna.", "Learned potentials relaxed some other structures of this formula and put them higher, and DFT didn't calculate them, so one may still be lower."], "on_the_method": {"known_error": "This sort of defect wasn't checked systematically, but donors' levels deeper than 0.1 eV were 0.4 eV from measured ones on average, and anion vacancies' 0.2 eV."}}, "run_times": {"this_property": ["Our DFT code, r²SCAN DFPT permittivity and Born charges with their ground state (28 atoms, 24 k-points): 1.9 min on 16 vCPUs (AMD EPYC).", "Our DFT code, RPA@r²SCAN dielectric matrix at one q-point with its ground state (28 atoms, 2 k-points, 1,823 empty bands, 150 eV screening cutoff): 67 s on 16 vCPUs (AMD EPYC).", "Our DFT code, DD-RSH-CAM single point (28 atoms, 12 k-points): 69 s on 16 vCPUs (AMD EPYC).", "Our DFT code, DD-RSH-CAM's screened stand-in single point with band energies (28 atoms, 12 k-points, bands at 1 k-point): 96 s on 16 vCPUs (AMD EPYC).", "Our DFT code, r²SCAN single point (28 atoms, 24 k-points): 14 s on 4 vCPUs (AMD EPYC).", "Our DFT code, r²SCAN single point (28 atoms, 90 k-points): 12 s on 16 vCPUs (AMD EPYC).", "Our DFT code, HSE06 single point with band energies (28 atoms, 12 k-points, bands at 1 k-point): 77 s on 16 vCPUs (AMD EPYC).", "Our DFT code, r²SCAN single point with band energies (28 atoms, 54 k-points, bands at 4 k-points): 9 s on 16 vCPUs (AMD EPYC).", "Our DFT code, r²SCAN DFPT Γ-point phonons, permittivity and Born charges with their ground state (28 atoms, 24 k-points): 17 min on 16 vCPUs (AMD EPYC).", "pydefect, finite-size charge corrections, 14 runs: 2 to 3 s each on 4 vCPUs (AMD EPYC), summing to 33 s.", "Its runs, timed or not, include those on the perfect crystal, and the semilocal search for the defect's structures."]}}